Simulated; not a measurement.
{"formula": "CaLa4Te5", "space_group": "I4/mmm", "property": "phonon-limited electrical resistivity", "method": {"name": "Harmonic phonons and their coupling to the electrons by linear response in PBEsol, with spin–orbit coupling, and then the Boltzmann equation, whose result our own script scales to the converged plasma energy", "program": "dft", "known_error": "In our tests on 16 heavy metals it gave 0.6 to 1.3 times the measured resistivities, and typically 0.85 times."}, "notes": ["The mesh of phonons stands for a supercell 14 Å wide. The electrons' smearing of 0.4 eV, with which the phonons were calculated, can hide a weak charge-density wave. For the sums over the Fermi surface, the phonons and their coupling were interpolated onto a much denser mesh.", "The resistivity that is given without an axis is the inverse of the conductivity's mean over directions, the mean free path is a mean too, and the plasma energy a root mean square.", "Spin fluctuations are left out, and if they are strong here they would add to the resistivity.", "In our tests on 19 superconductors, which were without spin–orbit coupling, λ in PBEsol missed the value inferred from experiment by a factor of 1.4 on average.", "It's in PBEsol since we don't run r²SCAN's linear response with spin–orbit coupling."], "caution": "Some of these results are doubtful; see the notes after them.", "values": {"resistivity_300K_microohm_cm": 31, "resistivity_by_axis_300K_microohm_cm": {"a": 26, "c": 50}, "resistivity_rise_300K_percent_per_K": 0.34, "resistivity_77K_microohm_cm": 6.6, "resistivity_of_8nm_wire_along_best_of_three_axes_300K_microohm_cm": 43, "current_weighted_mean_free_path_300K_nm": 6.1, "drude_lifetime_300K_fs": 10, "electronic_thermal_conductivity_by_wiedemann_franz_300K_W_per_m_K": 23, "plasma_energy_eV": 4.0, "plasma_energy_by_axis_eV": {"a": 4.3, "c": 3.0}, "root_mean_square_fermi_speed_1e6_m_per_s": 0.56, "states_of_both_spins_at_fermi_level_per_eV_per_atom": 0.61, "electron_phonon_coupling_lambda": 0.37, "transport_electron_phonon_coupling": 0.43, "phonon_energy_below_which_half_of_the_transport_coupling_lies_meV": 9.8, "phonon_energy_below_which_half_of_the_resistivity_at_77K_lies_meV": 9.1}, "structure": {"cell": {"a": 4.549, "c": 32.275}, "sites": [["Ca", "2a", 0, 0, 0], ["La", "4e", 0, 0, 0.1985], ["La", "4e", 0, 0, 0.3986], ["Te", "2b", 0, 0, 0.5], ["Te", "4e", 0, 0, 0.0972], ["Te", "4e", 0, 0, 0.2989]], "relaxed_in": "r²SCAN+rVV10", "starting_structure": "a calculated one from the Alexandria database"}, "ground_state": {"method": "r²SCAN+rVV10", "program": "dft", "energy_above_hull_meV_per_atom": 14, "magnetic_order": "none"}, "notes_on_the_results": {"notes": ["The values aren't for the structure given, but for the one to which it relaxes again in PBEsol without dispersion forces or spin–orbit coupling, where its volume is 3.2% smaller.", "In μΩ cm, the resistivity is 1207 times the transport coupling, λ_tr, over the square of the plasma energy in eV, times 0.98 for how fully 300 K excites the phonons, and times 0.96 for the rest: the current favours the states that scatter least, and the bands change within kT of the Fermi level. The rise with temperature and the value at 77 K are by Ziman's formula, which at 77 K lay 10 to 80% above the full Boltzmann equation in our tests.", "The wire is a square one along a, the best of three directions at right angles, whose walls scatter every electron diffusely. Wires in other directions may differ: in our two tests on cubic metals, they gave up to 7% more in NiAl, and about twice as much in ReO₃.", "The mean free path isn't scaled to the converged plasma energy, and its convergence with the mesh for the Fermi surface wasn't checked. With an eighth of the points on the mesh for the Fermi surface, the resistivity comes out 3% lower, and changes by up to 3% along single directions, and the wire's differs by 1%. The full mesh's density of states is within 3% of the converged one. The phonons' own mesh wasn't refined. The phonons were calculated directly at none of the wavevectors that would double the primitive cell, so an instability there could be missed."]}, "run_times": {"this_property": ["PBEsol single point, 2 runs (10 atoms): 9 s (25 k-points) and 25 s (256 k-points) on 4 vCPUs (Intel Xeon).", "PBEsol relaxation (10 atoms, 128 k-points, 5 steps): 31 s on 4 vCPUs (Intel Xeon).", "PBEsol+SOC DFPT electron–phonon coupling with its ground state, Boltzmann resistivity and Eliashberg equations (10 atoms, 72 k-points, 9-point q-mesh, 1,944-point fine k- and q-mesh): 2.0 h on 60 vCPUs (Intel Xeon).", "Together these used 118 vCPU-hours."]}}